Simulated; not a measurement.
{"formula": "Ba2Ga3Ge5", "space_group": "P-4m2", "property": "orbital make-up of the electronic states", "method": {"name": "r²SCAN, with Löwdin's projections of the states", "program": "our DFT code", "known_error": "In our tests on 61 crystals, our DFT code and VASP agreed within 0.05 eV on a centre and 1 point on a share nine times in ten, but another choice of orbitals often changes a share by 10 to 60% of itself, and typically moves a centre by 0.1 eV, or by 0.3 for an early metal's d and 0.7 for a metal's p."}, "notes": ["Our DFT code projects the states on free atoms' orbitals, made orthogonal by Löwdin's method, and our own script averages over energy, so counts and shares are approximate.", "A shell's centre is the mean energy of the middle 80% of its filled states, over all its element's atoms, and its marks are the means around their 10% and 90% points. Its count includes its share of the bonds, so a formally empty shell has one too.", "Energies are from the Fermi level, and states are counted down to −17 eV. A shell may have gaps between its marks, so its centre is a mean and needn't be a level. Weight in a distant band can pull a mark far out, and the centre too.", "Densities of states are of both spins, and are converged to about 5%, except beside narrow peaks and in dips. Those at the Fermi level are averaged over about 0.1 eV, so beside a steep edge they take in its tail.", "The rest of the states lies in shells that aren't named, such as most elements' outer s, or in no orbital, as between the atoms. Most metals' empty p shells aren't projected on, so their neighbours' counts and shares take in part of that weight.", "The empty d shell of Ba is projected on for the shares, and not for the counts.", "The d shell of Ba is wide enough to take in part of the neighbours' states, so its weight at the Fermi level can be too high.", "These states are calculated without spin–orbit coupling, which would split Ba 5p."], "values": {"filled_shells": {"Ba 5p": {"electrons_per_atom": 5.9, "centre_eV": -14.07, "lower_mark_eV": -14.3, "upper_mark_eV": -12.9}, "Ga 4s": {"electrons_per_atom": 1.2, "centre_eV": -6.52, "lower_mark_eV": -9.9, "upper_mark_eV": -2.5}, "Ga 4p": {"electrons_per_atom": 2.2, "centre_eV": -3.57, "lower_mark_eV": -9.8, "upper_mark_eV": -0.8}, "Ge 4s": {"electrons_per_atom": 1.5, "centre_eV": -8.44, "lower_mark_eV": -11.5, "upper_mark_eV": -3.0}, "Ge 4p": {"electrons_per_atom": 2.8, "centre_eV": -3.52, "lower_mark_eV": -9.1, "upper_mark_eV": -0.8}}, "states_at_the_fermi_level_per_eV_per_atom": 0.28, "mean_states_per_eV_per_atom_in_ranges_from_the_fermi_level": {"−1.5 to 0 eV": 0.33, "−0.3 to 0 eV": 0.34, "0 to 0.3 eV": 0.28, "0 to 1.5 eV": 0.43}, "shares_at_the_fermi_level_percent": {"Ge 4p": 46, "Ga 4p": 20, "Ba 5d": 15, "Ge 4s": 10, "Ga 4s": 5, "the rest": 5}, "states_at_the_fermi_level_per_eV_per_atom_of_its_element": {"Ba 5d": 0.2, "Ga 4s": 0.045, "Ga 4p": 0.18, "Ge 4s": 0.055, "Ge 4p": 0.26}}, "structure": {"cell": {"a": 4.848, "c": 9.867}, "sites": [["Ba", "2g", 0, 0.5, 0.2479], ["Ga", "1a", 0, 0, 0], ["Ga", "2g", 0, 0.5, 0.8778], ["Ge", "1b", 0.5, 0.5, 0], ["Ge", "1c", 0.5, 0.5, 0.5], ["Ge", "1d", 0, 0, 0.5], ["Ge", "2g", 0, 0.5, 0.6122]], "relaxed_in": "r²SCAN", "starting_structure": "a calculated one from the Alexandria database"}, "ground_state": {"method": "r²SCAN", "program": "our DFT code", "energy_above_hull_meV_per_atom": 114, "magnetic_order": "none"}, "notes_on_the_results": {"notes": ["Within 1.5 eV of the Fermi level the density of states, per eV and atom and averaged over about 0.1 eV, is highest (0.52) at +1.10 eV. Within 1.5 eV of the Fermi level it is lowest (0.22) at −0.55 eV."]}, "run_times": {"this_property": ["Our DFT code, r²SCAN single point with density of states, 2 runs (10 atoms, 256 k-points, 1,372-point k-mesh for the density of states): 33 to 34 s each on 16 vCPUs (AMD EPYC).", "Of these, the runs added for the analysis of the shells (methods run: r²SCAN) used 8.8 vCPU-minutes.", "Of these, the runs added for the analysis of the Fermi level (methods run: r²SCAN) used 9.1 vCPU-minutes.", "A calculation may also rest on runs that weren't added for it."]}}